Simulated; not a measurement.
{"formula": "CaCo2O4", "space_group": "Pnma", "property": "point defect", "of": {"defect": "Li on Ca's site"}, "method": {"name": "HSE06 supercell at one k-point, with the atoms held where r²SCAN left them after a search in PBEsol, and corrected for its size", "program": "VASP 6.6.1, with our DFT code for the band gap and the permittivities, and pydefect 0.10.1 for the correction"}, "notes": ["Charges from +1 to −1 were calculated, in a supercell of 112 atoms whose images lie 10.5 Å apart. There, at one mean-value k-point, away from Γ, VASP relaxed nine defect structures with PBEsol, and then, with r²SCAN, the best at each charge that the defect held. A relaxation stops, often at its first step in the second functional, once it is predicted to gain under 4 meV more in the first or 8 meV in the second, and that gain is counted. One that runs out of steps may have up to 50 meV left. The size correction (after Kumagai and Oba) uses a static permittivity of 11.4 to 11.6 by axis.", "The host's Co may turn high-spin beside a defect, which wasn't sought, so lower states may have been missed.", "The remaining notes are on the crystal's structure and ground state.", "A real form can lie above another if it is made at high pressure or temperature. DFT can also misrank two forms, as r²SCAN puts rutile above anatase, and hcp Co above bcc.", "The gap in r²SCAN is typically 20 to 30% too narrow, by our tests."], "caution": "Some of these results are doubtful; see the notes after them.", "structure": {"cell": {"a": 8.763, "b": 2.899, "c": 10.244}, "sites": [["Ca", "4c", 0.2385, 0.25, 0.1638], ["Co", "4c", 0.056, 0.25, 0.3883], ["Co", "4c", 0.0844, 0.25, 0.9024], ["O", "4c", 0.0804, 0.25, 0.5719], ["O", "4c", 0.3026, 0.25, 0.8453], ["O", "4c", 0.3862, 0.25, 0.5235], ["O", "4c", 0.4681, 0.25, 0.288]], "relaxed_in": "r²SCAN", "starting_structure": "a calculated one from the Materials Project"}, "values": {"stable_charges": null, "transition_levels": null}, "ground_state": {"method": "r²SCAN", "program": "our DFT code", "energy_above_hull_meV_per_atom": 34, "magnetic_order": "none"}, "notes_on_the_results": {"notes": ["VASP then ran HSE06 on three of the defect's structures and on the perfect cell, with the atoms held. Those are the states that were stable in r²SCAN or might become so, and the hybrid hasn't tested any other charge. The valence-band top is the perfect cell's highest level, moved by r²SCAN's step from its k-point to the true top, and the gap of 3.6 eV is HSE06's by our DFT code.", "Its levels in HSE06 aren't settled, since not every run finished soundly.", "Counting from the valence-band top, the study from r²SCAN's energies, in the same gap, has (0/−1) not settled. Not all of that study's levels are settled.", "These further numbers aren't settled. By HSE06's own states, at 0 and −1, (0/−1) lies 0.87 eV above the valence-band top.", "The remaining notes are on the crystal's structure and ground state.", "The crystal lies 34 meV per atom above another structure of this formula, one from the Materials Project in space group Pmmn."], "on_the_method": {"known_error": "Only two deep acceptors' levels were checked, which were 0.06 and 0.13 eV deeper than measured."}}, "run_times": {"this_property": ["Our DFT code, r²SCAN single point (28 atoms, 40 k-points): 13 s on 4 vCPUs (AMD EPYC).", "Our DFT code, HSE06 single point with band energies (28 atoms, 81 k-points, bands at 4 k-points): 5.1 min on 16 vCPUs (AMD EPYC).", "Our DFT code, r²SCAN single point with band energies (28 atoms, 108 k-points, bands at 4 k-points): 30 s on 4 vCPUs (AMD EPYC).", "Our DFT code, r²SCAN DFPT Γ-point phonons, permittivity and Born charges with their ground state (28 atoms, 108 k-points, further k-points of its own for the field's response): 1.9 min on 16 vCPUs (AMD EPYC).", "pydefect, finite-size charge corrections, 14 runs: 2 to 5 s each on 4 vCPUs (AMD EPYC), summing to 46 s.", "Its runs, timed or not, include those on the perfect crystal, and the semilocal search for the defect's structures."]}}